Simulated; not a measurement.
{"formula": "ZnAlAsSe", "space_group": "R3m", "property": "Seebeck coefficient against doping and temperature", "of": {"carriers": "holes"}, "method": {"name": "Boltzmann equation at a constant relaxation time, on r²SCAN's bands with spin–orbit coupling", "program": "The DFT code and BoltzTraP2 26.3.1"}, "notes": ["BoltzTraP2 interpolated the bands from 199 k-points that symmetry leaves distinct, and misses further points near the edges by about 1 meV.", "Each mass is that of one parabolic band with as many holes and the same conductivity or Seebeck coefficient.", "The values without an axis are for grains of all orientations side by side.", "While one sign of carrier conducts, the coefficient depends on how the relaxation time changes with energy, and not on its length. The second set of values has scattering in proportion to the density of states, which in doped crystals missed measurements by more, nearly always falling short, and sometimes had the wrong sign.", "Doping only moves the Fermi level in the static crystal's bands, which is crude at 10²¹ per cm³. Phonon drag and polarons are left out, and whether the crystal can be so doped or so heated isn't calculated.", "The remaining notes are on the crystal's structure and ground state.", "The gap in r²SCAN is typically 20 to 30% too narrow, by our tests."], "caution": "Some of these results are doubtful; see the notes after them.", "structure": {"cell": {"a": 4.011, "c": 19.629}, "sites": [["Zn", "3a", 0, 0, 0], ["Al", "3a", 0, 0, 0.496], ["As", "3a", 0, 0, 0.1234], ["Se", "3a", 0, 0, 0.6205]], "relaxed_in": "r²SCAN", "starting_structure": "a calculated one, made by putting other elements into a structure from the Materials Project or the Crystallography Open Database and relaxing it with the learned potential PET-OMat"}, "values": {"net_doping_per_cm3": [1e+18, 1e+19, 1e+20, 1e+21], "seebeck_coefficient_microvolt_per_K": {"300 K": [436, 253, 124, 48], "600 K": [583, 388, 214, 92], "900 K": [665, 468, 280, 131]}, "seebeck_coefficient_with_scattering_by_density_of_states_microvolt_per_K": {"300 K": [332, 151, 53, 17], "600 K": [466, 273, 117, 39], "900 K": [549, 353, 175, 65]}, "seebeck_coefficient_by_axis_microvolt_per_K": {"a": {"300 K": [430, 247, 120, 46], "600 K": [577, 382, 209, 88], "900 K": [658, 461, 274, 126]}, "c": {"300 K": [481, 293, 141, 54], "600 K": [614, 418, 234, 105], "900 K": [692, 494, 303, 148]}}, "conductivity_over_relaxation_time_1e18_per_ohm_m_s": {"300 K": [0.052, 0.49, 4.1, 34], "600 K": [0.042, 0.41, 3.9, 33], "900 K": [0.038, 0.37, 3.6, 33]}, "conductivity_over_relaxation_time_by_axis_1e18_per_ohm_m_s": {"a": {"300 K": [0.068, 0.63, 5.1, 40], "600 K": [0.052, 0.51, 4.7, 39], "900 K": [0.046, 0.45, 4.4, 38]}, "c": {"300 K": [0.019, 0.19, 2.1, 22], "600 K": [0.021, 0.21, 2.2, 22], "900 K": [0.022, 0.22, 2.2, 22]}}, "fermi_level_below_the_valence_band_top_eV": {"300 K": [-0.06, 0.0, 0.1, 0.31], "600 K": [-0.2, -0.08, 0.06, 0.29], "900 K": [-0.37, -0.19, 0.0, 0.27]}, "conductivity_mass_in_electron_masses": {"300 K": [0.55, 0.58, 0.69, 0.83], "600 K": [0.68, 0.68, 0.73, 0.85], "900 K": [0.75, 0.75, 0.77, 0.86]}, "seebeck_mass_in_electron_masses": {"300 K": [0.64, 0.7, 1.0, 1.6], "600 K": [1.0, 1.0, 1.2, 1.6], "900 K": [1.3, 1.3, 1.3, 1.7]}, "highest_power_factor_over_relaxation_time_1e10_W_per_m_K2_s": {"300 K": 7.6, "600 K": 28, "900 K": 56}, "doping_at_that_power_factor_per_cm3": {"300 K": 1e+21, "600 K": 1e+21, "900 K": 1e+21}, "seebeck_coefficient_at_that_power_factor_microvolt_per_K": {"300 K": 48, "600 K": 92, "900 K": 131}, "with_a_coefficient_of_at_least_100_microvolt_per_K": {"highest_power_factor_over_relaxation_time_1e10_W_per_m_K2_s": {"300 K": 6.9, "600 K": 28}, "doping_at_that_power_factor_per_cm3": {"300 K": 2e+20, "600 K": 8e+20}, "seebeck_coefficient_at_that_power_factor_microvolt_per_K": {"300 K": 101, "600 K": 101}}, "gap_of_these_bands_eV": 1.9}, "ground_state": {"method": "r²SCAN", "program": "dft", "energy_above_hull_meV_per_atom": 1, "magnetic_order": "none"}, "notes_on_the_results": {"notes": ["The bands have a gap of 1.90 eV, against a gap of 2.00 eV without spin–orbit coupling.", "Within 0.3 eV of their top, the valence bands have maxima at Γ (one valley) and at Γ (one valley, 0.08 eV lower).", "The highest power factor is sought among the dopings of 10¹⁷ to 10²¹ per cm³ that give the coefficient the carriers' own sign, and leave the Fermi level within 0.5 eV of the gap. At 300, 600 and 900 K it is still rising at one of those limits. At 300 and 600 K its coefficient is under 100 μV/K in size, so the carriers' own conduction of heat would leave a poor thermoelectric."], "on_the_method": {"known_error": "In our only tests with gaps over 1 eV in r²SCAN, on three oxides and TiCoSb, whose gaps reach 2.2 eV, it fell short of all 14 measured coefficients, typically by a third."}}, "run_times": {"this_property": ["r²SCAN+SOC single point with band energies, 3 runs (4 atoms, 108 k-points): from 14 s (bands at 12 k-points) to 20 s (bands at 58 k-points) on 4 vCPUs (AMD EPYC), summing to 49 s.", "r²SCAN+SOC single point with band energies (4 atoms, 108 k-points, bands at 103 k-points): 12 s on 16 vCPUs (AMD EPYC).", "BoltzTraP2, band interpolation and Boltzmann transport (4 atoms, 14 bands, 199 irreducible k-points): 18 s on 4 vCPUs (AMD EPYC).", "BoltzTraP2, band interpolation and search for valleys (4 atoms, 14 bands, 199 irreducible k-points): 15 s on 4 vCPUs (AMD EPYC).", "Together these used 8.7 vCPU-minutes."]}}